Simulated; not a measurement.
{"formula": "Ti4Zn5", "space_group": "I4/mmm", "property": "magnetic ground state among collinear orders", "method": {"name": "r²SCAN", "program": "dft", "known_error": "On metals with no moment on V to Ni or in an f shell in our tests, it told rightly whether a magnet has a net moment or is an antiferromagnet in 4 of 7, gave moments to 7 of 18 that have no magnetic order, and made weak magnets' moments several times too large. Its competing phases and elements may have used any of our builds. Put on one zero, their energies agreed within 0.13 meV per atom in nine of ten, but about one magnetic run in fifty ended in another state."}, "notes": ["The moments are spins alone, and a site's is that within a sphere whose radius is about 0.4 of its atom's shortest bond."], "caution": "Some of these results are doubtful; see the notes after them.", "values": {"magnetic_order": "antiferromagnetic", "kind_of_order_is_decided_in_this_method": true, "net_moment_μB_per_formula_unit": 0.0, "site_moments_μB": {"Ti": [0.52, -0.52, 0.34, -0.34]}, "list_of_orders": [{"order": "the ground state's order (spins opposed in half of the Ti–Ti pairs at 2.82 Å, half at 2.89 Å and none at 3.92 Å)", "energy_meV_per_magnetic_atom": -6.6}, {"order": "spins opposed in half of the Ti–Ti pairs at 2.82 Å, all at 2.89 Å and none at 3.92 Å", "energy_meV_per_magnetic_atom": -4.7}, {"order": "spins opposed in all of the Ti–Ti pairs at 2.89 Å (0.6 μB on only half of the Ti)", "energy_meV_per_magnetic_atom": -4.6}, {"order": "spins opposed in half of the Ti–Ti pairs at 2.82 Å, all at 2.89 Å and half at 3.92 Å (0.3 μB on Ti)", "energy_meV_per_magnetic_atom": -2.3}, {"order": "no moments", "energy_meV_per_magnetic_atom": 0}]}, "structure": {"cell": {"a": 8.422, "c": 3.897}, "sites": [["Ti", "8i", 0.3277, 0, 0], ["Zn", "2a", 0, 0, 0], ["Zn", "8h", 0.3351, 0.3351, 0]], "relaxed_in": "r²SCAN", "starting_structure": "a calculated one from the Alexandria database"}, "ground_state": {"method": "r²SCAN", "program": "dft", "energy_above_hull_meV_per_atom": 86}, "notes_on_the_results": {"notes": ["By their coarse meshes of k-points, the list's energies can be several meV off.", "Spins are opposed in half of the Ti–Ti pairs at 2.83 Å and in half at 2.90 Å. The spins form (101) layers 1.2 Å apart, three up and three down. Only some starts reach its moments, and DFT often gives such a metal moments that the real one lacks, so this one's may not be real.", "This is the lowest state found from 15 collinear starts. The list's distances and energies, per Ti, are from rougher runs with fewer k-points, on the structure relaxed from parallel spins. With the two compared states relaxed and with the full k-points, this state lies 8.9 meV per Ti below the state without moments. The list leaves out further states, from −0.9 up.", "In its magnetic order, a distortion strains the crystal by up to 0.4% and shifts atoms by up to 0.01 Å, which is averaged out in the structure that is given."]}}